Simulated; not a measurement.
{"formula": "Sr3CoPtO6", "space_group": "C2/c", "property": "magnetic ground state among collinear orders", "method": {"name": "r²SCAN+U (U = 2.3 eV on Co)", "program": "dft", "known_error": "On oxides and halides with a U in our tests, it told rightly whether a magnet has a net moment or is an antiferromagnet in 158 of 184, missed measured ordered moments by 0.3 μB on average, and gave an order to 10 of 11 that really have none. Its competing phases and elements may have used one too. Put on one zero, their energies agreed within 0.13 meV per atom in nine of ten, but about one magnetic run in fifty ended in another state."}, "notes": ["The moments are spins alone, and a site's is that within a sphere whose radius is about 0.4 of its atom's shortest bond.", "A label such as O2 counts that element's sites, in the structure's order.", "The values with spin–orbit coupling rest on a further run, with no atom moved and the spins started along c. All the others leave it out.", "In our tests on oxides, the gap in r²SCAN with a U missed measured ones by 0.5 eV on average, and was about as often too wide as too narrow.", "With a U, an order of the d orbitals can distort a crystal far more than it really does."], "caution": "Some of these results are doubtful; see the notes after them.", "values": {"magnetic_order": "ferromagnetic", "kind_of_order_is_decided_in_this_method": false, "net_moment_μB_per_formula_unit": 3.0, "magnetisation_T": 0.23, "site_moments_μB": {"Co": 2.61, "O2": 0.03, "O3": 0.04, "O1": 0.05}, "with_spin_orbit": {"sizes_of_spin_moments_μB": {"Co": 2.61}, "net_spin_moment_μB_per_formula_unit": 3.0}, "without_it_on_the_same_k_points": {"sizes_of_spin_moments_μB": {"Co": 2.61}, "net_spin_moment_μB_per_formula_unit": 3.0}, "list_of_orders": [{"order": "spins opposed in all of the Co–Co pairs at 5.63 Å and none at 5.79 Å", "energy_meV_per_magnetic_atom": -0.4}, {"order": "spins opposed in all of the Co–Co pairs at 5.63 Å and half at 5.79 Å", "energy_meV_per_magnetic_atom": -0.4}, {"order": "spins opposed in half of the Co–Co pairs at 5.63 Å and half at 5.79 Å", "energy_meV_per_magnetic_atom": -0.2}, {"order": "spins opposed in half of the Co–Co pairs at 5.63 Å and all at 5.79 Å", "energy_meV_per_magnetic_atom": -0.2}, {"order": "parallel spins", "energy_meV_per_magnetic_atom": 0}]}, "structure": {"cell": {"a": 9.334, "b": 9.603, "c": 6.679, "beta": 92.2}, "sites": [["Sr", "4e", 0, 0.1129, 0.25], ["Sr", "8f", 0.1836, 0.4312, 0.3859], ["Co", "4e", 0, 0.746, 0.25], ["Pt", "4c", 0.25, 0.25, 0], ["O", "8f", 0.0589, 0.3453, 0.0355], ["O", "8f", 0.1269, 0.0873, 0.9058], ["O", "8f", 0.2234, 0.3158, 0.7131]], "relaxed_in": "r²SCAN+U (U = 2.3 eV on Co)", "starting_structure": "a calculated one from the Materials Cloud three-dimensional crystals database, as copied in the data set Massive Atomic Diversity"}, "ground_state": {"method": "r²SCAN+U", "program": "dft", "energy_above_hull_meV_per_atom": 0}, "notes_on_the_results": {"notes": ["By their coarse meshes of k-points, the list's energies can be several meV off.", "The lowest orders that were compared lie within 1 meV per magnetic atom of each other, so in this method the crystal would order only below about 10 K, if at all, unless other pairs of spins couple more strongly.", "The crystal's relaxation began in space group R-3c with 22 atoms in the primitive cell, and didn't keep that symmetry.", "The magnetic order is undecided, since the lowest states are too close to rank with confidence. One of them has opposed spins and no net moment, and the values are for another.", "No state is clearly lower than this one, of those found from 11 collinear starts. The list's distances and energies, per Co, are from rougher runs with fewer k-points, on the structure relaxed from parallel spins. With the full k-points, and relaxed only where that promised a gain, the best other state lies 0.4 meV per Co lower. That is so slight that parallel spins are shown by convention. The gap depends on the order: in r²SCAN+U and on the same k-points, another state, with opposed spins and no net moment, has a gap that is 0.17 eV wider. In the rougher runs, an opposed order at −0.4 meV per Co has a gap in r²SCAN+U that is 0.23 eV wider than parallel spins'. The list leaves out further states, from −0.2 up.", "The electrons with a U may settle in several states, and this is the lowest that a search found in this cell. The orbitals with a U have less symmetry than the starting structure, and the atoms were free to follow. A run that starts from free atoms' orbitals, with high parallel spins, ends instead in another insulating state. Before DFT's relaxation, which may have begun from a structure that a learned potential had relaxed, that lies 46 meV per atom above the lowest state that a search of the orbitals finds."]}}